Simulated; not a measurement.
{"formula": "Sr2RhO5", "space_group": "Pnma", "property": "altermagnetism and spin splitting", "method": {"name": "r²SCAN", "program": "dft", "known_error": "Its classing of a given order agreed with a second analysis for all 137 antiferromagnets in our tests, so it is as sure as the calculated order and structure."}, "notes": ["The remaining notes are on the crystal's structure and ground state.", "r²SCAN can choose the wrong magnetic order, or give one to a crystal that really has none."], "caution": "The crystal's structure or ground state is in some doubt; see the notes after the results.", "values": {"is_altermagnet": false, "largest_spin_moment_within_a_sphere_μB": 1.15, "best_other_order_less_best_altermagnet_meV_per_magnetic_atom": -22}, "structure": {"cell": {"a": 7.105, "b": 5.478, "c": 10.947}, "sites": [["Sr", "4c", 0.0249, 0.25, 0.208], ["Sr", "4c", 0.3215, 0.25, 0.9181], ["Rh", "4c", 0.316, 0.25, 0.5635], ["O", "4a", 0, 0, 0], ["O", "4c", 0.2127, 0.25, 0.3982], ["O", "4c", 0.4599, 0.25, 0.7065], ["O", "8d", 0.1606, 0.5002, 0.6151]], "relaxed_in": "r²SCAN", "starting_structure": "a calculated one from the Alexandria database"}, "ground_state": {"method": "r²SCAN", "program": "dft", "energy_above_hull_meV_per_atom": 8, "magnetic_order": "antiferromagnetic"}, "notes_on_the_results": {"notes": ["In the calculated order, spins are opposed in half of the Rh–Rh pairs at 4.03 Å and in none at 5.41 Å. The real crystal's pattern can be another.", "It isn't an altermagnet, since a translation takes one spin's atoms to the other's, which makes the two spins' bands the same at every k-point. Of the orders that were searched, the best altermagnet lies 22 meV per Rh higher. That compares the best order of each sort on the structure and k-points of the search's rougher runs, and so leaves out what each gains by relaxing.", "The remaining notes are on the crystal's structure and ground state.", "Without a U, the gap in r²SCAN of a compound with moments on an open d shell can be several times too narrow.", "The ground state leaves out spin–orbit coupling, which is strong on Rh, and can change or remove the moments, and with them the order and any gap."]}}